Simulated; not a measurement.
{"material": "amorphous Si₉₄Mg₆ oxynitride with 73% N", "family": "silicate glasses and oxynitrides", "design": {"base": "Si", "second": "Mg", "second_percent": 6, "third": null, "third_percent": 0, "fourth": null, "fourth_percent": 0, "nitrogen": 73}, "nominal_atomic_percent": {"Mg": 2.48, "N": 42.85, "O": 15.85, "Si": 38.82}, "method": "One cell of this glass, which learned potentials quenched from the melt and DFT then relaxed. One cell's values scatter about the glass's. Springs kept the hot anions from pairing. So fast a quench leaves more disorder than a real glass has, and the composition may really crystallise or unmix. VASP then calculated the cells in r²SCAN+rVV10 at one k-point, without spin. A learned potential proposes how the ions follow a strain or a field, and directions in which it slides are pinned. That can leave one cell's modulus a fifth too high. The moduli are Voigt's averages, an upper bound. Neighbours are counted within 1.32 times the cation's usual distance to its three nearest anions, and their means are over the cations. The mean bond length averages each kind of bond's median. The formation energy is from the elements' crystals and molecules, with no correction. The electrons' responses are plain r²SCAN's. The spectrum is of independent electrons on a finer mesh, with the empty bands raised by HSE06's shift. Tauc's line is fitted where α is 30,000 to 200,000 per cm, and no gap is given where it ends well below the cells' lowest transitions. The index is at 633 nm, from ε∞ in a finite field, with that spectrum's dispersion.", "check_against_measurements": {"summary": "Against measurements on dense films and bulk glasses of oxides and oxynitrides, this method's mean error, and its root-mean-square error in a change, were: density 1% low and 5% (45 cases); Young's modulus 18% low and 21% (29 cases); index 1% high and 3% (34 cases); dielectric constant κ 3% low and 37% (76 cases); Tauc gap 13% low and 23% (31 cases, and 1 with no value). Over amorphous materials of all sorts, they were 1% high and 2% for 50 bond lengths, and 1% high and 13% for 53 coordination numbers. No formation energy or thermal conductivity was compared.", "properties": {"density": {"bar": "met", "least_change_taken_as_resolved": "12%"}, "Young's modulus": {"bar": "missed, with an error in a change of 21% (23% among films), against a bar of 11% and 64% for predicting no change", "least_change_taken_as_resolved": "26%"}, "refractive index": {"bar": "missed, with an error in a change of 4.1% among films, against a bar of 3.5% and 19% for predicting no change", "least_change_taken_as_resolved": "7%"}, "dielectric constant κ": {"bar": "missed, with an error in a change of 37% (45% among films), against a bar of 15% and 90% for predicting no change", "least_change_taken_as_resolved": "45%"}, "Tauc gap": {"bar": "missed, with an error in a change of 23%, against a bar of 9% and 39% for predicting no change", "least_change_taken_as_resolved": "26%"}, "mean bond length": {"bar": "missed, with an error in a change of 2.7% among films, against a bar of 2% and 22% for predicting no change", "least_change_taken_as_resolved": "4%"}, "mean coordination number": {"bar": "missed, with an error in a change of 13% (15% among films), against a bar of 10% and 69% for predicting no change", "least_change_taken_as_resolved": "17%"}}}, "atoms_in_the_cell": {"Mg": 2, "N": 44, "O": 16, "Si": 40}, "density_g_per_cm3": 2.868, "youngs_modulus_gpa": 187.969, "mean_coordination": 4.048, "mean_bond_length_angstrom": 1.737, "formation_energy_ev_per_atom": -1.494, "static_dielectric_constant": 7.5, "refractive_index": 1.897, "tauc_gap_ev": 4.555, "bulk_modulus_gpa": 123.922, "shear_modulus_gpa": 75.357, "electronic_dielectric_constant": 3.508, "hse06_gap_between_levels_at_gamma_ev": 3.792, "failures": [], "structure_from_the_learned_potential": {"cubic_cell_side_angstrom": 10.606, "positions_angstrom": {"Mg": [[7.833, 8.952, 1.896], [7.572, 5.025, 5.515]], "N": [[2.341, 0.16, 10.347], [0.095, 6.682, 3.017], [0.536, 1.411, 0.793], [0.892, 8.821, 1.654], [9.237, 1.314, 2.854], [2.24, 1.01, 5.618], [0.709, 8.049, 5.093], [5.771, 9.815, 6.037], [2.891, 3.077, 0.197], [8.233, 3.354, 6.423], [7.573, 2.94, 1.236], [0.816, 9.967, 7.287], [0.208, 2.284, 6.275], [1.596, 2.438, 3.146], [3.517, 5.997, 6.228], [1.135, 4.974, 7.514], [0.122, 9.25, 10.034], [4.557, 2.952, 2.898], [2.299, 4.879, 2.333], [4.945, 7.899, 7.403], [2.866, 3.507, 5.685], [5.27, 1.791, 5.464], [3.681, 8.109, 9.695], [4.667, 5.712, 3.472], [10.157, 7.511, 7.92], [7.58, 0.081, 0.799], [7.223, 3.351, 9.069], [8.206, 0.754, 5.565], [10.051, 3.945, 2.372], [4.604, 3.155, 8.055], [4.792, 9.812, 0.485], [6.457, 7.682, 1.02], [2.08, 7.532, 7.668], [3.48, 5.61, 9.108], [6.74, 1.062, 3.253], [1.432, 2.06, 8.485], [7.877, 5.255, 0.601], [0.881, 5.096, 4.802], [7.921, 5.613, 7.616], [3.117, 9.222, 5.822], [3.78, 6.829, 1.102], [5.537, 4.356, 5.354], [7.758, 8.271, 6.959], [1.085, 6.636, 10.172]], "O": [[5.598, 1.441, 9.987], [9.159, 7.549, 0.947], [6.444, 9.735, 9.093], [9.117, 6.428, 5.488], [8.339, 9.371, 3.662], [3.903, 10.379, 8.246], [6.119, 6.952, 5.233], [8.925, 9.995, 8.408], [6.657, 1.251, 7.625], [4.038, 0.3, 3.629], [9.771, 3.648, 8.653], [5.296, 4.203, 10.592], [7.897, 7.599, 9.426], [7.237, 4.511, 3.32], [1.688, 9.886, 3.638], [2.666, 7.457, 3.405]], "Si": [[3.669, 6.837, 7.789], [6.197, 10.584, 10.49], [9.098, 2.075, 6.052], [3.616, 9.821, 9.795], [3.34, 6.25, 2.59], [7.719, 1.383, 1.827], [1.615, 8.621, 6.41], [1.846, 1.794, 10.22], [10.352, 9.228, 8.41], [8.35, 4.271, 1.987], [4.543, 3.182, 6.247], [0.008, 2.192, 2.27], [1.293, 0.967, 7.066], [6.487, 0.747, 6.122], [2.849, 10.38, 4.606], [8.767, 6.906, 7.101], [4.819, 5.931, 5.16], [10.554, 6.608, 4.725], [1.769, 2.458, 4.893], [6.247, 8.171, 6.314], [0.108, 7.87, 0.451], [7.748, 6.926, 0.286], [8.242, 0.314, 3.905], [1.223, 8.294, 3.311], [2.106, 5.015, 6.012], [0.89, 6.532, 8.383], [0.52, 3.4, 7.836], [5.996, 2.27, 8.652], [6.922, 3.942, 0.001], [2.935, 3.288, 2.083], [4.346, 9.462, 6.971], [4.898, 8.062, 0.535], [2.841, 6.741, 10.299], [7.698, 8.94, 8.537], [5.158, 1.469, 3.729], [0.699, 5.073, 3.0], [5.548, 4.252, 3.552], [4.004, 4.023, 9.577], [8.302, 4.065, 7.971], [0.935, 10.239, 0.592]]}}, "structure_relaxed_by_dft": {"cubic_cell_side_angstrom": 10.578, "positions_angstrom": {"Mg": [[7.833, 8.929, 1.878], [7.533, 5.016, 5.521]], "N": [[2.327, 0.155, 10.301], [0.094, 6.66, 3.004], [0.538, 1.399, 0.8], [0.876, 8.797, 1.656], [9.216, 1.303, 2.863], [2.235, 1.008, 5.599], [0.689, 8.022, 5.073], [5.76, 9.789, 5.991], [2.883, 3.068, 0.199], [8.217, 3.338, 6.417], [7.56, 2.928, 1.245], [0.812, 9.943, 7.268], [0.218, 2.295, 6.265], [1.59, 2.434, 3.146], [3.51, 5.995, 6.201], [1.139, 4.964, 7.491], [0.124, 9.208, 10.007], [4.556, 2.944, 2.885], [2.303, 4.869, 2.332], [4.937, 7.891, 7.379], [2.873, 3.506, 5.664], [5.258, 1.788, 5.436], [3.668, 8.096, 9.661], [4.676, 5.711, 3.454], [10.127, 7.497, 7.889], [7.579, 0.076, 0.782], [7.206, 3.327, 9.051], [8.183, 0.74, 5.551], [10.034, 3.924, 2.366], [4.586, 3.139, 8.034], [4.771, 9.797, 0.491], [6.433, 7.669, 1.016], [2.075, 7.51, 7.641], [3.479, 5.593, 9.08], [6.725, 1.028, 3.239], [1.422, 2.059, 8.466], [7.861, 5.239, 0.596], [0.866, 5.07, 4.792], [7.874, 5.605, 7.617], [3.099, 9.189, 5.786], [3.77, 6.818, 1.098], [5.527, 4.346, 5.341], [7.744, 8.264, 6.95], [1.081, 6.605, 10.149]], "O": [[5.572, 1.443, 9.98], [9.128, 7.526, 0.96], [6.407, 9.709, 9.076], [9.066, 6.4, 5.475], [8.342, 9.313, 3.648], [3.89, 10.37, 8.197], [6.131, 6.92, 5.238], [8.9, 9.998, 8.394], [6.625, 1.232, 7.608], [4.017, 0.297, 3.595], [9.747, 3.66, 8.65], [5.28, 4.195, 10.572], [7.885, 7.594, 9.407], [7.242, 4.503, 3.321], [1.643, 9.874, 3.633], [2.663, 7.447, 3.395]], "Si": [[3.666, 6.822, 7.767], [6.176, 10.559, 10.476], [9.081, 2.071, 6.007], [3.613, 9.806, 9.752], [3.341, 6.237, 2.584], [7.712, 1.367, 1.821], [1.601, 8.594, 6.388], [1.836, 1.791, 10.194], [10.319, 9.211, 8.387], [8.339, 4.262, 1.988], [4.533, 3.171, 6.225], [0.013, 2.178, 2.274], [1.298, 0.968, 7.049], [6.471, 0.749, 6.098], [2.83, 10.353, 4.578], [8.731, 6.891, 7.092], [4.813, 5.922, 5.141], [10.5, 6.583, 4.709], [1.774, 2.459, 4.886], [6.24, 8.16, 6.296], [0.106, 7.832, 0.456], [7.721, 6.909, 0.288], [8.228, 0.284, 3.905], [1.209, 8.27, 3.305], [2.102, 5.006, 5.993], [0.886, 6.515, 8.36], [0.513, 3.397, 7.818], [5.973, 2.256, 8.634], [6.904, 3.921, 0.006], [2.93, 3.274, 2.075], [4.332, 9.442, 6.923], [4.874, 8.053, 0.541], [2.833, 6.722, 10.269], [7.675, 8.938, 8.523], [5.148, 1.459, 3.709], [0.703, 5.05, 2.993], [5.544, 4.243, 3.544], [3.989, 4.004, 9.547], [8.275, 4.056, 7.959], [0.927, 10.206, 0.586]]}}, "run_times": ["melt and quench on the learned potential PET-MAD-S 1.6 (with VASP's single points, to correct its pressure), 6 runs (99 to 102 atoms): 6,248 to 6,524 s each on 4 vCPUs (AMD EPYC).", "r²SCAN+rVV10 relaxation in VASP, 6 runs (99 to 102 atoms): 170 to 703 s each on 16 vCPUs (AMD EPYC, Intel Xeon).", "r²SCAN response to a field in VASP, 4 runs (99 to 102 atoms): 433 to 701 s each on 16 vCPUs (AMD EPYC, Intel Xeon).", "r²SCAN+rVV10 force constants in VASP, 4 runs (99 to 102 atoms): 427 to 550 s each on 16 vCPUs (AMD EPYC).", "r²SCAN+rVV10 elastic constants in VASP, 6 runs (99 to 102 atoms): 523 to 985 s each on 16 vCPUs (AMD EPYC, Intel Xeon).", "HSE06 levels in VASP, 4 runs (99 to 102 atoms): 69 to 113 s each on 16 vCPUs (AMD EPYC).", "r²SCAN optical spectrum in VASP, 4 runs (99 to 102 atoms): 324 to 597 s each on 16 vCPUs (AMD EPYC, Intel Xeon)."]}